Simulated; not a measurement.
{"series": "Capture at the (+1/0) level of Fe on a cation's site, in several hosts", "what_changes": "the host", "about": "These values are gathered from the members' own records, and the series may have further members that aren't given here. A pair of members is compared in the methods that have both. The methods disagree on it if two put it in opposite orders, each by more than any stated margin, and it's otherwise too close to tell if one is within that margin. Signs are counted likewise. A percentage is null where the mean size is within the margin. Agreement between methods doesn't show that they're right.", "quantities": [{"quantity": "the level above the valence band, in eV", "methods_and_checks": ["DFT, in supercells of 120 to 224 sites, with the screened hybrid HSE06, r²SCAN with 1/ε∞ of exact exchange (DD-r²SCAN), the middle-range hybrid HISS and plain r²SCAN. Each has its own band edges and its own curves, along the line between the two charges' minima. A small v is a vacancy. HSE06's levels passed their lab check, missing 55 measured ones, mostly in Si, Ge and GaN, by 0.13 eV on average (10% of the gap), while HISS's and r²SCAN's failed it. HSE06's differences within a host missed by 0.14 eV, nearly their own mean size, its only three in oxides were about 0.4 eV too shallow, and no gate oxide or silicon nitride was checked."], "members": [{"member": "Fe_Zn in zinc-blende ZnSe", "HSE06": 0.3, "DD-r²SCAN": 0.58, "HISS": 0.09}, {"member": "Fe_Zn in wurtzite ZnO", "HSE06": 2.5, "DD-r²SCAN": 3.04, "HISS": 2.65}, {"member": "Fe_In in bixbyite In₂O₃", "note": "It lies on site 2 of In's 2 kinds (6 O at a mean 2.19 Å in the crystal).", "HSE06": 0.74, "HISS": 0.8}, {"member": "Fe_Sn in rutile SnO₂", "note": "Its own record has further notes.", "HSE06": 0.59, "DD-r²SCAN": 0.83, "HISS": 0.76}, {"member": "Fe_Ga in crystalline InGaZnO₄, with Ga and Zn ordered in rows", "HSE06": 0.64, "DD-r²SCAN": 0.85, "HISS": 0.74, "r²SCAN": 0.4}, {"member": "Fe_Ti in rutile TiO₂", "note": "+1 is never the stable charge. Its own record has further notes.", "HSE06": 0.37, "DD-r²SCAN": 0.5, "HISS": 0.46, "r²SCAN": 0.37}, {"member": "Fe_Ti in anatase TiO₂", "note": "Its own record has further notes. The search for starts, in HSE06 or r²SCAN, met a state well under its own lowest Fe_Ti(+1), at this charge or another, in which the host had rearranged further or another defect had formed. That state wasn't taken as a start.", "DD-r²SCAN": 1.05, "HISS": 1.02}, {"member": "Fe_Ge in rutile GeO₂", "note": "It's outside the gap in r²SCAN.", "HSE06": 0.2, "DD-r²SCAN": 0.74, "HISS": 0.34}, {"member": "Fe_Ga in β-Ga₂O₃", "note": "It lies on site 2 of Ga's 2 kinds (6 O at a mean 2.00 Å in the crystal). Its own record has further notes.", "HSE06": 0.65, "DD-r²SCAN": 0.89, "r²SCAN": 0.49}, {"member": "Fe_La in hexagonal La₂O₃", "note": "Its own record has further notes.", "HSE06": 0.69, "DD-r²SCAN": 1.23, "HISS": 1.25, "r²SCAN": 0.06}, {"member": "Fe_Zr in monoclinic ZrO₂", "note": "Its own record has further notes.", "HSE06": 0.76, "HISS": 1.33, "r²SCAN": 0.06}, {"member": "Fe_Al in rhombohedral LaAlO₃", "note": "Its own record has further notes.", "HSE06": 0.97, "DD-r²SCAN": 1.16, "HISS": 1.1}, {"member": "Fe_Al in wurtzite AlN", "HSE06": 0.41, "DD-r²SCAN": 0.7, "HISS": 0.55}, {"member": "Fe_Hf in Hf₀.₅Zr₀.₅O₂ in hafnia's polar orthorhombic form, with Hf and Zr in alternate (001) planes", "note": "Its own record has further notes. The search for starts, in HSE06 or r²SCAN, met a state well under its own lowest Fe_Hf(+1), at this charge or another, in which the host had rearranged further or another defect had formed. That state wasn't taken as a start. The search for starts, in HSE06 or r²SCAN, met a state well under its own lowest Fe_Hf(0), at this charge or another, in which the host had rearranged further or another defect had formed. That state wasn't taken as a start.", "DD-r²SCAN": 0.85, "r²SCAN": 0.5}, {"member": "Fe_Y in bixbyite Y₂O₃", "note": "It lies on site 1 of Y's 2 kinds (6 O at a mean 2.28 Å in the crystal).", "HISS": 1.05}, {"member": "Fe_Hf in monoclinic HfO₂", "note": "Its own record has further notes. It's outside the gap in r²SCAN.", "HSE06": 0.64, "DD-r²SCAN": 1.14, "HISS": 1.21, "r²SCAN": -0.03}, {"member": "Fe_Mg in rock-salt MgO", "note": "Its own record has further notes.", "HSE06": 2.99, "DD-r²SCAN": 4.14, "HISS": 3.28, "r²SCAN": 2.52}, {"member": "Fe_Si in orthorhombic Si₂N₂O", "note": "Its own record has further notes.", "DD-r²SCAN": 1.05, "HISS": 0.65, "r²SCAN": 0.13}, {"member": "Fe_Si in α-quartz SiO₂", "note": "Its own record has further notes.", "HSE06": 0.53, "r²SCAN": 0.38}]}, {"quantity": "the mean of the two charges' relaxation energies, in eV", "methods_and_checks": ["DFT, in supercells of 120 to 224 sites, with the screened hybrid HSE06, r²SCAN with 1/ε∞ of exact exchange (DD-r²SCAN), the middle-range hybrid HISS and plain r²SCAN. Each has its own band edges and its own curves, along the line between the two charges' minima. A small v is a vacancy. These missed their lab check: 20 in HSE06, mostly in GaN, were too large by 0.17 eV on average (53% of their mean), as an offset and not a factor, though changes within a host were good to 28%."], "members": [{"member": "Fe_Zn in zinc-blende ZnSe", "HSE06": 0.26, "DD-r²SCAN": 0.26, "HISS": 0.3, "r²SCAN": 0.2}, {"member": "Fe_Zn in wurtzite ZnO", "note": "HSE06's and DD-r²SCAN's rest on an extended curve.", "DD-r²SCAN": 0.99, "HISS": 1.06}, {"member": "Fe_In in bixbyite In₂O₃", "note": "It lies on site 2 of In's 2 kinds (6 O at a mean 2.19 Å in the crystal). r²SCAN's rests on an extended curve.", "DD-r²SCAN": 0.89, "HISS": 1.02, "r²SCAN": 0.87}, {"member": "Fe_Sn in rutile SnO₂", "note": "Its own record has further notes.", "HSE06": 0.83, "HISS": 0.88}, {"member": "Fe_Ga in crystalline InGaZnO₄, with Ga and Zn ordered in rows", "note": "r²SCAN's rests on an extended curve.", "HSE06": 1.03, "DD-r²SCAN": 1.01, "r²SCAN": 0.89}, {"member": "Fe_Ti in rutile TiO₂", "note": "+1 is never the stable charge. Its own record has further notes. HSE06's, DD-r²SCAN's, HISS's and r²SCAN's rest on an extended curve.", "HISS": 1.23}, {"member": "Fe_Ti in anatase TiO₂", "note": "Its own record has further notes.", "HSE06": 1.01, "HISS": 1.1, "r²SCAN": 0.88}, {"member": "Fe_Ge in rutile GeO₂", "note": "r²SCAN's rests on an extended curve.", "HSE06": 0.64, "DD-r²SCAN": 0.65, "HISS": 0.69, "r²SCAN": 0.59}, {"member": "Fe_Ga in β-Ga₂O₃", "note": "It lies on site 2 of Ga's 2 kinds (6 O at a mean 2.00 Å in the crystal). Its own record has further notes. HSE06's and r²SCAN's rest on an extended curve.", "HSE06": 1.07, "DD-r²SCAN": 1.03, "HISS": 1.16}, {"member": "Fe_La in hexagonal La₂O₃", "note": "Its own record has further notes. HSE06's and r²SCAN's rest on an extended curve.", "HSE06": 1.06, "HISS": 1.19}, {"member": "Fe_Zr in monoclinic ZrO₂", "note": "Its own record has further notes. HSE06's, DD-r²SCAN's and r²SCAN's rest on an extended curve. In HSE06 and DD-r²SCAN Fe_Zr(0) changes its electronic state on the way to the conduction band, probably as its remaining hole hops to the carrier's atom.", "HSE06": 1.21, "DD-r²SCAN": 1.31, "HISS": 1.45}, {"member": "Fe_Al in rhombohedral LaAlO₃", "note": "Its own record has further notes.", "HISS": 1.32, "r²SCAN": 1.04}, {"member": "Fe_Al in wurtzite AlN", "HSE06": 0.59, "DD-r²SCAN": 0.59, "HISS": 0.64, "r²SCAN": 0.57}, {"member": "Fe_Hf in Hf₀.₅Zr₀.₅O₂ in hafnia's polar orthorhombic form, with Hf and Zr in alternate (001) planes", "note": "Its own record has further notes. r²SCAN's rests on an extended curve.", "DD-r²SCAN": 1.08, "HISS": 1.24, "r²SCAN": 1.01}, {"member": "Fe_Y in bixbyite Y₂O₃", "note": "It lies on site 1 of Y's 2 kinds (6 O at a mean 2.28 Å in the crystal). r²SCAN's rests on an extended curve.", "HSE06": 1.21, "HISS": 1.28}, {"member": "Fe_Hf in monoclinic HfO₂", "note": "Its own record has further notes. HSE06's, DD-r²SCAN's and r²SCAN's rest on an extended curve. In HSE06, DD-r²SCAN and r²SCAN Fe_Hf(0) changes its electronic state on the way to the conduction band, probably as its remaining hole hops to the carrier's atom.", "HSE06": 1.17, "DD-r²SCAN": 1.31, "HISS": 1.43}, {"member": "Fe_Mg in rock-salt MgO", "note": "Its own record has further notes.", "HSE06": 1.23, "DD-r²SCAN": 1.33, "HISS": 1.32, "r²SCAN": 1.14}, {"member": "Fe_Si in orthorhombic Si₂N₂O", "note": "Its own record has further notes. HSE06's and r²SCAN's rest on an extended curve."}, {"member": "Fe_Si in α-quartz SiO₂", "note": "Its own record has further notes. HSE06's and r²SCAN's rest on an extended curve.", "HSE06": 1.08, "HISS": 1.17, "r²SCAN": 0.99}]}, {"quantity": "the classical barrier to capturing an electron, in eV, where the level is in the gap and the curves give one under 2.5", "methods_and_checks": ["DFT, in supercells of 120 to 224 sites, with the screened hybrid HSE06, r²SCAN with 1/ε∞ of exact exchange (DD-r²SCAN), the middle-range hybrid HISS and plain r²SCAN. Each has its own band edges and its own curves, along the line between the two charges' minima. A small v is a vacancy. These missed their lab check: half of 16 in HSE06 were 0.12 to 2.3 eV where the measured activation energy is under 0.09, so a high one doesn't show that the real capture is slow."], "members": [{"member": "Fe_Zn in zinc-blende ZnSe", "note": "HSE06's is over 2.5."}, {"member": "Fe_Zn in wurtzite ZnO", "HISS": 0.01}, {"member": "Fe_In in bixbyite In₂O₃", "note": "It lies on site 2 of In's 2 kinds (6 O at a mean 2.19 Å in the crystal).", "r²SCAN": 0.0}, {"member": "Fe_Sn in rutile SnO₂", "note": "Its own record has further notes. HSE06's, DD-r²SCAN's, HISS's and r²SCAN's rest on an extended curve.", "r²SCAN": 0.07}, {"member": "Fe_Ga in crystalline InGaZnO₄, with Ga and Zn ordered in rows", "r²SCAN": 0.03}, {"member": "Fe_Ti in rutile TiO₂", "note": "+1 is never the stable charge. Its own record has further notes. HSE06's, DD-r²SCAN's and HISS's rest on an extended curve."}, {"member": "Fe_Ti in anatase TiO₂", "note": "Its own record has further notes. HSE06's, DD-r²SCAN's, HISS's and r²SCAN's rest on an extended curve."}, {"member": "Fe_Ge in rutile GeO₂", "note": "HSE06's is over 2.5."}, {"member": "Fe_Ga in β-Ga₂O₃", "note": "It lies on site 2 of Ga's 2 kinds (6 O at a mean 2.00 Å in the crystal). Its own record has further notes."}, {"member": "Fe_La in hexagonal La₂O₃", "note": "Its own record has further notes. HSE06's is over 2.5."}, {"member": "Fe_Zr in monoclinic ZrO₂", "note": "Its own record has further notes. HSE06's, DD-r²SCAN's and r²SCAN's rest on an extended curve. In HSE06 and DD-r²SCAN Fe_Zr(0) changes its electronic state on the way to the conduction band, probably as its remaining hole hops to the carrier's atom."}, {"member": "Fe_Al in rhombohedral LaAlO₃", "note": "Its own record has further notes. r²SCAN's rests on an extended curve."}, {"member": "Fe_Al in wurtzite AlN", "note": "HSE06's is over 2.5."}, {"member": "Fe_Hf in Hf₀.₅Zr₀.₅O₂ in hafnia's polar orthorhombic form, with Hf and Zr in alternate (001) planes", "note": "Its own record has further notes."}, {"member": "Fe_Y in bixbyite Y₂O₃", "note": "It lies on site 1 of Y's 2 kinds (6 O at a mean 2.28 Å in the crystal)."}, {"member": "Fe_Hf in monoclinic HfO₂", "note": "Its own record has further notes. HSE06's is over 2.5. In HSE06 Fe_Hf(0) changes its electronic state on the way to the conduction band, probably as its remaining hole hops to the carrier's atom."}, {"member": "Fe_Mg in rock-salt MgO", "note": "Its own record has further notes. HSE06's, DD-r²SCAN's, HISS's and r²SCAN's rest on an extended curve."}, {"member": "Fe_Si in orthorhombic Si₂N₂O", "note": "Its own record has further notes. HSE06's is over 2.5."}, {"member": "Fe_Si in α-quartz SiO₂", "note": "Its own record has further notes. HSE06's is over 2.5."}]}, {"quantity": "the classical barrier to capturing a hole, in eV, where the level is in the gap and the curves give one under 2.5", "methods_and_checks": ["DFT, in supercells of 120 to 224 sites, with the screened hybrid HSE06, r²SCAN with 1/ε∞ of exact exchange (DD-r²SCAN), the middle-range hybrid HISS and plain r²SCAN. Each has its own band edges and its own curves, along the line between the two charges' minima. A small v is a vacancy. These missed their lab check: half of 16 in HSE06 were 0.12 to 2.3 eV where the measured activation energy is under 0.09, so a high one doesn't show that the real capture is slow."], "members": [{"member": "Fe_Zn in zinc-blende ZnSe", "HSE06": 0.0, "HISS": 0.04, "r²SCAN": 0.08}, {"member": "Fe_Zn in wurtzite ZnO"}, {"member": "Fe_In in bixbyite In₂O₃", "note": "It lies on site 2 of In's 2 kinds (6 O at a mean 2.19 Å in the crystal). DD-r²SCAN's and r²SCAN's rest on an extended curve.", "HSE06": 0.0, "DD-r²SCAN": 0.02, "HISS": 0.0, "r²SCAN": 0.0}, {"member": "Fe_Sn in rutile SnO₂", "note": "Its own record has further notes. DD-r²SCAN's rests on an extended curve.", "HSE06": 0.01, "DD-r²SCAN": 0.0, "HISS": 0.0, "r²SCAN": 0.03}, {"member": "Fe_Ga in crystalline InGaZnO₄, with Ga and Zn ordered in rows", "note": "r²SCAN's rests on an extended curve.", "HSE06": 0.02, "DD-r²SCAN": 0.0, "HISS": 0.02, "r²SCAN": 0.06}, {"member": "Fe_Ti in rutile TiO₂", "note": "+1 is never the stable charge. Its own record has further notes. DD-r²SCAN's rests on an extended curve.", "DD-r²SCAN": 0.07, "r²SCAN": 0.07}, {"member": "Fe_Ti in anatase TiO₂", "note": "Its own record has further notes. DD-r²SCAN's, HISS's and r²SCAN's rest on an extended curve.", "HSE06": 0.0, "DD-r²SCAN": 0.01, "HISS": 0.0, "r²SCAN": 0.0}, {"member": "Fe_Ge in rutile GeO₂", "HSE06": 0.08, "DD-r²SCAN": 0.0, "HISS": 0.04}, {"member": "Fe_Ga in β-Ga₂O₃", "note": "It lies on site 2 of Ga's 2 kinds (6 O at a mean 2.00 Å in the crystal). Its own record has further notes. HSE06's, DD-r²SCAN's and r²SCAN's rest on an extended curve.", "HSE06": 0.03, "DD-r²SCAN": 0.0, "HISS": 0.02, "r²SCAN": 0.04}, {"member": "Fe_La in hexagonal La₂O₃", "note": "Its own record has further notes. HSE06's, DD-r²SCAN's, HISS's and r²SCAN's rest on an extended curve.", "HSE06": 0.02, "DD-r²SCAN": 0.01, "HISS": 0.0}, {"member": "Fe_Zr in monoclinic ZrO₂", "note": "Its own record has further notes. HSE06's, DD-r²SCAN's and r²SCAN's rest on an extended curve.", "HSE06": 0.04, "DD-r²SCAN": 0.0, "HISS": 0.0}, {"member": "Fe_Al in rhombohedral LaAlO₃", "note": "Its own record has further notes. HSE06's, DD-r²SCAN's, HISS's and r²SCAN's rest on an extended curve.", "HSE06": 0.0, "DD-r²SCAN": 0.0, "HISS": 0.0, "r²SCAN": 0.0}, {"member": "Fe_Al in wurtzite AlN", "note": "DD-r²SCAN's rests on an extended curve.", "HSE06": 0.01, "DD-r²SCAN": 0.01, "HISS": 0.0, "r²SCAN": 0.02}, {"member": "Fe_Hf in Hf₀.₅Zr₀.₅O₂ in hafnia's polar orthorhombic form, with Hf and Zr in alternate (001) planes", "note": "Its own record has further notes. r²SCAN's rests on an extended curve.", "HSE06": 0.03, "DD-r²SCAN": 0.0, "HISS": 0.02, "r²SCAN": 0.05}, {"member": "Fe_Y in bixbyite Y₂O₃", "note": "It lies on site 1 of Y's 2 kinds (6 O at a mean 2.28 Å in the crystal). DD-r²SCAN's and r²SCAN's rest on an extended curve.", "HSE06": 0.01, "DD-r²SCAN": 0.02, "HISS": 0.0, "r²SCAN": 0.01}, {"member": "Fe_Hf in monoclinic HfO₂", "note": "Its own record has further notes. HSE06's and DD-r²SCAN's rest on an extended curve.", "HSE06": 0.05, "DD-r²SCAN": 0.0, "HISS": 0.01}, {"member": "Fe_Mg in rock-salt MgO", "note": "Its own record has further notes."}, {"member": "Fe_Si in orthorhombic Si₂N₂O", "note": "Its own record has further notes. DD-r²SCAN's and r²SCAN's rest on an extended curve.", "HSE06": 0.08, "DD-r²SCAN": 0.01, "HISS": 0.02}, {"member": "Fe_Si in α-quartz SiO₂", "note": "Its own record has further notes. HSE06's and r²SCAN's rest on an extended curve.", "HSE06": 0.06, "HISS": 0.03, "r²SCAN": 0.08}]}]}